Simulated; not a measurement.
{"formula": "Ba5In4Te4S7", "space_group": "Imm2", "property": "second-order optical susceptibility", "method": {"name": "r²SCAN perturbation theory to third order, for the electrons at low frequency with the ions held, on the structure from r²SCAN+rVV10", "program": "The DFT code, with our own scripts for the figures over directions", "known_error": "In our tests on 17 crystals with gaps over 1.5 eV in r²SCAN, a main entry was typically 15% from the one measured with infrared light and at worst 3 times it, in NaNO₂, and small entries were far rougher."}, "notes": ["The response has local fields but no excitons, and keeps r²SCAN's own gap, which is about 1.7 eV on its k-mesh, though a mesh can miss the band edges.", "d is half of χ⁽²⁾, in Voigt's notation with x, y and z along a, b and c. Symmetry, and Kleinman's at low frequency, gives the entries that aren't listed, and all change sign in the inverted crystal.", "A powder's d is Kurtz and Perry's root mean square over orientations, which ignores phase matching. The largest d is a size, without its sign.", "The values leave out spin–orbit coupling.", "The remaining notes are on the crystal's structure and ground state.", "The gap in r²SCAN+rVV10 is typically 20 to 30% too narrow, by our tests."], "structure": {"cell": {"a": 4.391, "b": 39.104, "c": 7.361}, "sites": [["Ba", "2a", 0, 0, 0], ["Ba", "4d", 0, 0.1134, 0.1506], ["Ba", "4d", 0, 0.1846, 0.6505], ["In", "4d", 0, 0.302, 0.6298], ["In", "4d", 0, 0.4458, 0.0092], ["Te", "4d", 0, 0.0893, 0.6524], ["Te", "4d", 0, 0.2407, 0.0633], ["S", "2b", 0, 0.5, 0.1831], ["S", "4d", 0, 0.3418, 0.8835], ["S", "4d", 0, 0.3474, 0.3977], ["S", "4d", 0, 0.4476, 0.6744]], "relaxed_in": "r²SCAN+rVV10", "starting_structure": "a measured one from the Crystallography Open Database"}, "values": {"powder_d_pm_per_V": 5.95, "largest_d_with_pump_and_harmonic_polarised_alike_pm_per_V": 10.4, "light_polarised_for_that_d": "along c", "d_pm_per_V": {"d33": -10.4, "d32": 7.88, "d31": 0.61}, "refractive_indices_for_light_polarised": {"along a": 2.547, "along b": 2.384, "along c": 2.342}, "miller_ratio_pm_per_V": 0.051}, "ground_state": {"method": "r²SCAN+rVV10", "program": "dft", "energy_above_hull_meV_per_atom": 1, "magnetic_order": "none"}, "notes_on_the_results": {"notes": ["Miller's ratio is the powder's d over the cube of the mean linear susceptibility. The run bounds its own numerical error at 0.01 pm/V in an entry of d."]}, "run_times": {"this_property": ["r²SCAN DFPT Raman tensors and χ⁽²⁾ with their ground state (20 atoms, 36 k-points, 600-point k-mesh for the density and further k-points of its own for the field's response): 8.4 min on 32 vCPUs (AMD EPYC)."]}}